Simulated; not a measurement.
{"material": "amorphous Sc₀.₆Sn₀.₄O₁.₇ on GaN", "family": "amorphous insulators on GaN and silicon carbide", "design": {"channel": "GaN", "host": "Sc", "guest": "Sn", "share": 0.4, "nitrogen": 0}, "what": "one cell of amorphous Sc₀.₆Sn₀.₄O₁.₇", "formula": "Sc24Sn16O68", "method": "Quenched from the melt with the learned potential PET-MAD, which also gave the vibrations, and relaxed with its cell in r²SCAN (our DFT code). The gap with vibrations is from one snapshot, so its difference from the gap at rest is noisy. A gap is at Γ. It passes over one filled level for every 20 anions, and up to as many empty ones that are spread over fewer than ten atoms. The optical permittivity is from r²SCAN in VASP.", "check_against_measurements": {"summary": "Barriers for holes were compared with 18 photoemission values from three groups, mostly of simple oxides on GaN. A change of insulator within one group's values was 0.63 eV off, against 1.03 eV for predicting no change, but among the metal oxides alone it was hardly better than predicting no change. Barriers for electrons failed the same check (1.6 eV off, no better than no change), and oxynitrides, the interface's own dipole and the other properties are unchecked.", "properties": {"barrier for holes": {"bar": "missed, with an error in a change of 0.63 eV, where 0.5 was allowed and predicting no change gives 1.03", "least_change_taken_as_resolved": "0.65 eV"}}, "failed": {"barrier for electrons": "an error in a change of 1.63 eV, against a bar of 0.50 and 1.60 for predicting no change"}}, "known_limit": "Against 12 measured cases on GaN and SiC, ten of this method's conduction edges were within about 0.8 eV, as often high as low. MgO's was about 3 eV too low, and that of an oxide of Al and Ti 1.5 eV too high. So a change in the barrier for electrons between insulators was no better than predicting none.", "caveats": ["By our own rule, a cell is partly crystallised if its cations' strongest Bragg peak is over half a perfect crystal's. Glassy ones have 0.15 to 0.4 of it, and some lie between.", "The hybrid's gaps of these glasses can miss those of real films by about 2 eV either way. Silica's is 9.9 eV against a measured 8.9 (Afanas'ev and Stesmans, 2000), and MgO's barriers on GaN are 2.3 eV for holes and 0.1 for electrons, against a measured 1.2 and 2.8 (Supardan and colleagues, 2019)."], "quench_ps": 14.4, "partly_crystallised": false, "density_g_cm3": 4.761, "optical_permittivity_zz": 3.901, "gap_ev": {"r2scan": 2.924, "hse06": 3.95, "dielectric_dependent_pbe0": 4.756, "dielectric_dependent_pbe0_with_vibrations": 4.433}, "cations": {"Sc": {"anions_around": 5.875, "median_bond_angstrom": 2.116}, "Sn": {"anions_around": 5.625, "median_bond_angstrom": 2.054}}, "largest_force_left_ev_angstrom": 0.036, "structure_from_learned_potential": {"lattice_angstrom": [[11.266, 0.0, 0.0], [0.0, 11.266, 0.0], [0.0, 0.0, 11.266]], "sites_fractional": [["Sn", 0.3672, 0.8213, 0.3965], ["Sc", 0.7597, 0.3089, 0.1472], ["Sn", 0.8902, 0.5524, 0.3367], ["O", 0.5295, 0.0389, 0.9034], ["Sc", 0.7815, 0.7359, 0.1227], ["O", 0.3041, 0.4348, 0.122], ["Sc", 0.6945, 0.3641, 0.4554], ["Sn", 0.3556, 0.9938, 0.9032], ["O", 0.2024, 0.0339, 0.5179], ["O", 0.123, 0.2954, 0.1627], ["O", 0.0586, 0.8956, 0.6332], ["Sn", 0.5987, 0.8732, 0.65], ["O", 0.7483, 0.8186, 0.5521], ["O", 0.4145, 0.8835, 0.0286], ["O", 0.6193, 0.5399, 0.486], ["O", 0.5136, 0.8776, 0.4894], ["Sn", 0.7941, 0.0244, 0.168], ["O", 0.3953, 0.5596, 0.6448], ["Sc", 0.2556, 0.2536, 0.0517], ["Sn", 0.8151, 0.8339, 0.3894], ["Sc", 0.9828, 0.347, 0.5365], ["Sc", 0.411, 0.3421, 0.4493], ["O", 0.2228, 0.0964, 0.9763], ["O", 0.1042, 0.6373, 0.5879], ["Sn", 0.927, 0.5116, 0.0087], ["O", 0.3983, 0.9799, 0.3169], ["O", 0.0309, 0.4379, 0.3655], ["Sc", 0.5711, 0.2122, 0.9421], ["Sc", 0.8971, 0.8565, 0.7311], ["O", 0.0541, 0.1947, 0.66], ["O", 0.7551, 0.4344, 0.2908], ["O", 0.1066, 0.4218, 0.6594], ["O", 0.5507, 0.3235, 0.5743], ["O", 0.627, 0.3699, 0.0302], ["O", 0.533, 0.7048, 0.9199], ["Sn", 0.7362, 0.1553, 0.6231], ["O", 0.6779, 0.1744, 0.4496], ["Sc", 0.7794, 0.045, 0.8904], ["O", 0.7118, 0.8991, 0.7935], ["Sc", 0.5642, 0.04, 0.4182], ["Sn", 0.2797, 0.1011, 0.3728], ["O", 0.2199, 0.3461, 0.8992], ["O", 0.1872, 0.8124, 0.3298], ["O", 0.0995, 0.8556, 0.0699], ["O", 0.2919, 0.2709, 0.3248], ["Sn", 0.271, 0.5086, 0.9572], ["Sc", 0.0028, 0.5901, 0.7438], ["O", 0.8888, 0.8593, 0.218], ["O", 0.5792, 0.7021, 0.6785], ["O", 0.773, 0.6111, 0.9928], ["O", 0.5344, 0.5586, 0.1293], ["Sc", 0.5923, 0.871, 0.965], ["O", 0.8568, 0.6784, 0.6948], ["O", 0.0071, 0.7463, 0.8411], ["O", 0.5836, 0.0505, 0.6201], ["O", 0.4186, 0.8623, 0.7486], ["O", 0.7193, 0.1417, 0.0458], ["O", 0.9796, 0.9384, 0.4092], ["O", 0.0988, 0.5676, 0.9865], ["O", 0.9495, 0.7096, 0.4066], ["O", 0.1486, 0.0647, 0.2594], ["Sc", 0.0927, 0.7818, 0.4886], ["O", 0.9421, 0.9959, 0.8514], ["O", 0.6128, 0.7859, 0.1215], ["Sc", 0.2427, 0.9232, 0.6683], ["Sc", 0.4794, 0.3876, 0.1463], ["Sc", 0.6177, 0.5395, 0.9476], ["O", 0.5264, 0.3923, 0.3195], ["O", 0.7156, 0.1784, 0.7976], ["O", 0.8203, 0.3014, 0.5808], ["O", 0.9252, 0.6059, 0.1668], ["O", 0.4324, 0.2333, 0.0638], ["O", 0.2037, 0.8965, 0.8556], ["Sc", 0.0693, 0.0026, 0.9689], ["Sn", 0.4246, 0.6794, 0.7793], ["Sc", 0.4969, 0.4183, 0.7171], ["Sn", 0.0198, 0.062, 0.544], ["O", 0.9051, 0.3558, 0.0831], ["O", 0.7658, 0.9131, 0.0263], ["O", 0.9748, 0.0521, 0.1203], ["O", 0.2447, 0.6384, 0.8118], ["O", 0.6499, 0.498, 0.7614], ["O", 0.7402, 0.683, 0.3054], ["O", 0.435, 0.5039, 0.8786], ["O", 0.7028, 0.9609, 0.3145], ["O", 0.2769, 0.7947, 0.5458], ["Sc", 0.1907, 0.4136, 0.2773], ["Sc", 0.1908, 0.2705, 0.7348], ["Sc", 0.4443, 0.1718, 0.6566], ["Sn", 0.235, 0.5217, 0.5855], ["O", 0.2864, 0.4811, 0.4231], ["O", 0.8577, 0.0263, 0.6151], ["O", 0.0183, 0.2019, 0.4277], ["O", 0.293, 0.6722, 0.0359], ["O", 0.4417, 0.6971, 0.3008], ["O", 0.4796, 0.2656, 0.8013], ["Sc", 0.4467, 0.7221, 0.1145], ["Sc", 0.5876, 0.5802, 0.314], ["O", 0.4234, 0.1537, 0.4712], ["O", 0.3222, 0.3232, 0.6241], ["Sc", 0.0079, 0.1956, 0.2448], ["Sn", 0.7203, 0.5965, 0.6227], ["Sn", 0.0645, 0.9074, 0.2377], ["Sn", 0.1531, 0.741, 0.9425], ["O", 0.8287, 0.1802, 0.2509], ["O", 0.8465, 0.5011, 0.5106], ["O", 0.3086, 0.0841, 0.7414], ["O", 0.9269, 0.4721, 0.8391]]}, "structure_after_r2scan": {"lattice_angstrom": [[11.243, 0.253, 0.043], [0.253, 11.498, 0.049], [0.043, 0.049, 10.978]], "sites_fractional": [["Sn", 0.3706, 0.8275, 0.3941], ["Sc", 0.7573, 0.3106, 0.1479], ["Sn", 0.8933, 0.5554, 0.346], ["O", 0.526, 0.0389, 0.9099], ["Sc", 0.7844, 0.737, 0.1238], ["O", 0.2988, 0.436, 0.1233], ["Sc", 0.6844, 0.3571, 0.4452], ["Sn", 0.3537, 0.9949, 0.9032], ["O", 0.2017, 0.0316, 0.5127], ["O", 0.1211, 0.2997, 0.1617], ["O", 0.0605, 0.8973, 0.6311], ["Sn", 0.6015, 0.8713, 0.6476], ["O", 0.7613, 0.8376, 0.5567], ["O", 0.4101, 0.8802, 0.0287], ["O", 0.6271, 0.5313, 0.4885], ["O", 0.5164, 0.8791, 0.4857], ["Sn", 0.7948, 0.0266, 0.168], ["O", 0.3978, 0.5548, 0.6431], ["Sc", 0.2574, 0.255, 0.0538], ["Sn", 0.823, 0.8364, 0.389], ["Sc", 0.9812, 0.3449, 0.5408], ["Sc", 0.4083, 0.3353, 0.4488], ["O", 0.2201, 0.1047, 0.9706], ["O", 0.1128, 0.6378, 0.5939], ["Sn", 0.9306, 0.5049, 0.0133], ["O", 0.3984, 0.9836, 0.3131], ["O", 0.03, 0.4346, 0.3724], ["Sc", 0.5668, 0.2101, 0.9481], ["Sc", 0.8946, 0.8541, 0.7256], ["O", 0.0565, 0.1965, 0.6605], ["O", 0.7589, 0.4416, 0.292], ["O", 0.1033, 0.4223, 0.6629], ["O", 0.5489, 0.3153, 0.579], ["O", 0.6226, 0.3666, 0.0313], ["O", 0.5301, 0.7007, 0.9179], ["Sn", 0.7305, 0.1577, 0.6146], ["O", 0.6674, 0.1735, 0.4396], ["Sc", 0.7697, 0.0407, 0.8866], ["O", 0.7072, 0.8951, 0.796], ["Sc", 0.5607, 0.0393, 0.4144], ["Sn", 0.2768, 0.1055, 0.3685], ["O", 0.2226, 0.3526, 0.8998], ["O", 0.193, 0.8171, 0.3273], ["O", 0.1017, 0.8625, 0.0649], ["O", 0.2941, 0.2711, 0.3187], ["Sn", 0.2701, 0.5126, 0.9563], ["Sc", 0.9995, 0.5874, 0.7475], ["O", 0.8943, 0.8582, 0.2138], ["O", 0.5836, 0.7009, 0.6674], ["O", 0.7722, 0.6032, 0.0052], ["O", 0.5312, 0.5551, 0.133], ["Sc", 0.5893, 0.8665, 0.9636], ["O", 0.8479, 0.6784, 0.7036], ["O", 0.0069, 0.7502, 0.8348], ["O", 0.5856, 0.047, 0.6158], ["O", 0.4252, 0.8636, 0.7484], ["O", 0.7203, 0.1435, 0.0441], ["O", 0.981, 0.9426, 0.4052], ["O", 0.094, 0.5704, 0.9614], ["O", 0.9567, 0.7105, 0.4101], ["O", 0.1506, 0.0683, 0.2505], ["Sc", 0.1, 0.7799, 0.4909], ["O", 0.9349, 0.9904, 0.8518], ["O", 0.6126, 0.7734, 0.1186], ["Sc", 0.2457, 0.9261, 0.6659], ["Sc", 0.4746, 0.3893, 0.1495], ["Sc", 0.6174, 0.5373, 0.9549], ["O", 0.5317, 0.3874, 0.3227], ["O", 0.7032, 0.1766, 0.7927], ["O", 0.8136, 0.2995, 0.5685], ["O", 0.938, 0.599, 0.1711], ["O", 0.4341, 0.2337, 0.0761], ["O", 0.2033, 0.9024, 0.8533], ["Sc", 0.0683, 0.0083, 0.9608], ["Sn", 0.4296, 0.6807, 0.7691], ["Sc", 0.4948, 0.4138, 0.7245], ["Sn", 0.0204, 0.0643, 0.5429], ["O", 0.9064, 0.3498, 0.0861], ["O", 0.7554, 0.9156, 0.0304], ["O", 0.9724, 0.053, 0.1185], ["O", 0.2555, 0.6495, 0.8104], ["O", 0.647, 0.4923, 0.7672], ["O", 0.746, 0.685, 0.3119], ["O", 0.4365, 0.5009, 0.8864], ["O", 0.7042, 0.9608, 0.313], ["O", 0.2835, 0.7952, 0.5481], ["Sc", 0.1853, 0.4143, 0.2772], ["Sc", 0.1902, 0.2709, 0.7394], ["Sc", 0.4496, 0.1688, 0.6619], ["Sn", 0.2368, 0.5122, 0.589], ["O", 0.2855, 0.4767, 0.4201], ["O", 0.8603, 0.0359, 0.6159], ["O", 0.0206, 0.2021, 0.4239], ["O", 0.2829, 0.6699, 0.0446], ["O", 0.4471, 0.7003, 0.3022], ["O", 0.467, 0.2646, 0.8091], ["Sc", 0.4422, 0.7185, 0.1112], ["Sc", 0.5956, 0.5816, 0.3137], ["O", 0.4169, 0.1526, 0.4743], ["O", 0.3193, 0.3304, 0.6255], ["Sc", 0.0043, 0.1996, 0.2376], ["Sn", 0.7246, 0.5828, 0.6318], ["Sn", 0.0676, 0.9149, 0.2359], ["Sn", 0.1527, 0.7459, 0.9369], ["O", 0.8254, 0.1803, 0.2523], ["O", 0.8638, 0.5085, 0.5279], ["O", 0.3108, 0.0837, 0.7372], ["O", 0.9206, 0.4692, 0.8397]]}, "run_times": ["r²SCAN and HSE06 on the channel's crystal in our DFT code (4 atoms): 11 s on 16 vCPUs (Intel Xeon).", "melt, quench and vibrations of the glass with PET-MAD, 6 runs (108 atoms): 2,103 to 2,204 s each on 4 vCPUs (AMD EPYC).", "r²SCAN relaxation of the glass in our DFT code, 6 runs (108 atoms): 97 to 537 s each on 16 vCPUs (AMD EPYC).", "levels of the glass in our DFT code, once with HSE06 and twice with dielectric-dependent PBE0, 6 runs (108 atoms): 332 to 601 s each on 16 vCPUs (AMD EPYC, Intel Xeon).", "melt and quench of the insulator on the channel with PET-MAD, 10 runs (285 atoms): 939 to 1,798 s each on 16 vCPUs (AMD EPYC, Intel Xeon).", "r²SCAN relaxation of the stack in our DFT code, 10 runs (375 atoms): 354 to 692 s each on 16 vCPUs (AMD EPYC, Intel Xeon)."]}